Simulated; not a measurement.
{"formula": "MgBr2·6H2O", "space_group": "C2/m", "property": "orbital make-up of the electronic states", "method": {"name": "r²SCAN+rVV10, with Löwdin's projections of the states", "program": "our DFT code", "known_error": "In our tests on 61 crystals, our DFT code and VASP agreed within 0.05 eV on a centre and 1 point on a share nine times in ten, but another choice of orbitals often changes a share by 10 to 60% of itself, and typically moves a centre by 0.1 eV, or by 0.3 for an early metal's d and 0.7 for a metal's p."}, "notes": ["Our DFT code projects the states on free atoms' orbitals, made orthogonal by Löwdin's method, and our own script averages over energy, so counts and shares are approximate.", "A shell's centre is the mean energy of the middle 80% of its filled states, over all its element's atoms, and its marks are the means around their 10% and 90% points. Its count includes its share of the bonds, so a formally empty shell has one too.", "What a shell has below the lowest energy that is counted, as in the 2s bands of N, O and F, is left out, so its count can be short.", "Energies are from the valence-band top, and states are counted down to −12 eV. A shell may have gaps between its marks, so its centre is a mean and needn't be a level. Weight in a distant band can pull a mark far out, and the centre too.", "The shares of the highest filled and the lowest empty state are means over any states that are degenerate with them. Those within 0.3 eV can differ, since a flatter band nearby can outweigh that state.", "These states are calculated without spin–orbit coupling, which would split Br 4p.", "The remaining notes are on the crystal's structure and ground state.", "In a crystal of molecules, the gap in r²SCAN+rVV10 was typically 35 to 45% narrower than by G₀W₀ in our tests."], "caution": "Some of these results are doubtful; see the notes after them.", "structure": {"cell": {"a": 10.143, "b": 7.033, "c": 6.25, "beta": 92.86}, "sites": [["Mg", "2a", 0, 0, 0], ["O", "4i", 0.1946, 0, 0.1089], ["O", "8j", 0.047, 0.211, 0.7881], ["H", "4i", 0.2324, 0, 0.2553], ["H", "4i", 0.2669, 0, 1.0134], ["H", "8j", 0.0182, 0.299, 0.2756], ["H", "8j", 0.1185, 0.2001, 0.6914], ["Br", "4i", 0.315, 0, 0.6094]], "relaxed_in": "r²SCAN+rVV10", "starting_structure": "a calculated one from the Materials Project"}, "values": {"filled_shells": {"O 2p": {"electrons_per_atom": 5.1, "centre_eV": -4.34, "lower_mark_eV": -7.8, "upper_mark_eV": -1.5}, "H 1s": {"electrons_per_atom": 0.4, "centre_eV": -7.16, "lower_mark_eV": -8.0, "upper_mark_eV": -3.3}, "Br 4p": {"electrons_per_atom": 5.6, "centre_eV": -0.64, "lower_mark_eV": -1.3, "upper_mark_eV": -0.2}}, "shares_within_0.3_eV_of_the_valence_band_top_percent": {"Br 4p": 94, "O 2p": 5, "H 1s": 1, "the rest": 1}, "shares_within_0.3_eV_of_the_conduction_band_bottom_percent": {"H 1s": 54, "O 2p": 3, "Br 4p": 1, "the rest": 43}, "shares_of_the_highest_filled_state_percent": {"Br 4p": 94, "O 2p": 5, "H 1s": 1}, "shares_of_the_lowest_empty_state_percent": {"H 1s": 54, "O 2p": 2, "the rest": 44}}, "ground_state": {"method": "r²SCAN+rVV10", "program": "our DFT code", "energy_above_hull_meV_per_atom": 0, "magnetic_order": "none"}, "notes_on_the_results": {"notes": ["The rest of the states lies in shells that aren't named, such as most elements' outer s, or in no orbital, as between the atoms. At the conduction-band bottom it is so large that the named shells are a poor description. Most metals' empty p shells aren't projected on, so their neighbours' counts and shares take in part of that weight."]}, "run_times": {"this_property": ["Our DFT code, r²SCAN+rVV10 single point with density of states (21 atoms, 100 k-points, 900-point k-mesh for the density of states): 22 s on 16 vCPUs (AMD EPYC)."]}}